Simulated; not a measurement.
{"series": "W(110) | about 15 O atoms per nm² | another conductor", "what_changes": "that conductor, and with it the match of the lattices", "about": "These values are gathered from the members' own records, and the series may have further members that aren't given here. A pair of members is compared in the methods that have both. The methods disagree on it if two put it in opposite orders, each by more than any stated margin, and it's otherwise too close to tell if one is within that margin. Signs are counted likewise. A percentage is null where the mean size is within the margin. Agreement between methods doesn't show that they're right.", "quantities": [{"quantity": "the specific resistance at 300 K, in fΩ m²", "methods_and_checks": ["Landauer transmission at zero bias between perfect leads, by plane-wave DFT, with every method on one structure. The value is 1/G − (1/G₁ + 1/G₂)/2, where G₁ and G₂ are the ballistic conductances of the two leads alone. A join with foreign atoms is in the lowest form that was found with the conductors' faces free to rearrange, and not as a process would leave it. Leads of one conductor are aligned or twinned, so their clean join has no ordinary grain boundary and little or no resistance, whereas two conductors' has its own. Its values can differ twofold between nearly tied forms, or between repeats. This method missed its lab check. On sharp joins of 27 pairs of elemental metals, the main method differed from the resistances measured in cold, mostly sputtered multilayers by a factor of 1.8 on average, with 16 too high, and several off by over threefold. A magnet counted by a quarter of the sum of its two spins' resistances. Without the 4 pairs that mix most in those samples the mean factor was 1.6. Where two pairs' measurements differ by over 75%, it ordered them rightly 83% of the time. Through a layer of h-BN it was many orders of magnitude under the one measurement, whose transferred sheet may not have been in clean contact. We found no usable measurement for a conducting liner, a residue or a compound's join."], "members": [{"member": "Cu(111)", "note": "It has 15.1 per nm². 14:18 cells of W:Cu, with their closest rows 6° apart and strains of up to 1.3%. From the bottom up, the repeat's layers of atoms around the O are 14 W / 14 W / 1 O / 13 W / 14 O / 18 Cu / 18 Cu, with 2.3, 1.6, 0.6, 1.3, 2.1 and 2.0 Å between their mean heights. One plane there is crossed by no bond of under 3.15 Å between the leads' atoms. Other forms, in r²SCAN: 6.11 (0.01 J/m² higher) and 5.94 (0.02 J/m² higher).", "r²SCAN": 6.08, "PBEsol": 5.1, "LAK": 6.78, "PBEsol+SOC": 5.37}, {"member": "Mo(110)", "note": "It has 14.2 per nm². 8:8 cells of Mo:W, with their closest rows 0° apart and strains of up to 0.3%. From the bottom up, the repeat's layers of atoms around the O are 8 Mo / 8 Mo / 8 O / 8 W, with 2.2, 1.3 and 2.1 Å between their mean heights. One plane there is crossed by no bond of under 3.15 Å between the leads' atoms. Other forms, in r²SCAN: 5.95 (0.11 J/m² higher).", "r²SCAN": 4.68, "PBEsol": 4.05, "LAK": 5.29, "PBEsol+SOC": 4.25}, {"member": "W(110)", "note": "It has 15.8 per nm². From the bottom up, the repeat's layers of atoms around the O are 8 W / 8 W / 8 O / 1 O / 8 W / 8 W, with 2.2, 1.3, 1.2, 0.9 and 2.2 Å between their mean heights. One plane there is crossed by no bond of under 3.16 Å between the leads' atoms. Other forms, in r²SCAN: 3.52 (0.13 J/m² higher).", "r²SCAN": 5.19, "PBEsol": 4.32, "LAK": 5.91, "PBEsol+SOC": 5.14}], "agreement": {"margin": 0.02, "all methods": {"on_each_member's_sign": {"agree": 3, "disagree": 0}, "on_each_pair's_order": {"agree": 3, "disagree": 0}}, "PBEsol against r²SCAN": {"on_each_member's_sign": {"agree": 3, "disagree": 0}, "on_each_pair's_order": {"agree": 3, "disagree": 0}, "mean_difference": -0.827, "mean_absolute_difference_as_percent_of_the_mean_size": 15.5, "mean_absolute_difference_in_changes_between_members_as_percent_of_their_mean_size": 25.0}, "LAK against r²SCAN": {"on_each_member's_sign": {"agree": 3, "disagree": 0}, "on_each_pair's_order": {"agree": 3, "disagree": 0}, "mean_difference": 0.677, "mean_absolute_difference_as_percent_of_the_mean_size": 12.7, "mean_absolute_difference_in_changes_between_members_as_percent_of_their_mean_size": 7.9}, "PBEsol+SOC against r²SCAN": {"on_each_member's_sign": {"agree": 3, "disagree": 0}, "on_each_pair's_order": {"agree": 3, "disagree": 0}, "mean_difference": -0.397, "mean_absolute_difference_as_percent_of_the_mean_size": 7.5, "mean_absolute_difference_in_changes_between_members_as_percent_of_their_mean_size": 47.1}}}, {"quantity": "the least work of separation that was found, with the foreign atoms free to take either face, in J/m²", "methods_and_checks": ["Plane-wave DFT, at 0 K, with the other methods as single points. A join with foreign atoms is in the lowest form that was found with the conductors' faces free to rearrange, and not as a process would leave it. Leads of one conductor are aligned or twinned, so their clean join has no ordinary grain boundary and little or no resistance, whereas two conductors' has its own. Its values can differ twofold between nearly tied forms, or between repeats. The work of separation is the least that was found for a cut at the join, with the foreign atoms free to take any place on either face, so a fast crack may need more. The leads' atoms only relax after each such move, though that can rebuild a face. None comes from or goes to the bulk on parting, so the faces keep any vacancies of the join. Works of adhesion missed our lab check, on 12 similar pairs, nearly all with Cu. Clean cells at 0 K differed from the measurements, most of which were made hot, by 99% of their size on average (10 too high)."], "members": [{"member": "Cu(111)", "note": "It has 15.1 per nm². 14:18 cells of W:Cu, with their closest rows 6° apart and strains of up to 1.3%. From the bottom up, the repeat's layers of atoms around the O are 14 W / 14 W / 1 O / 13 W / 14 O / 18 Cu / 18 Cu, with 2.3, 1.6, 0.6, 1.3, 2.1 and 2.0 Å between their mean heights. One plane there is crossed by no bond of under 3.15 Å between the leads' atoms. A small or negative work, as in RPBE, is unsure, since these methods have no long-range dispersion and only r²SCAN relaxed the gap.", "r²SCAN": 0.94, "PBEsol": 0.8, "RPBE": 0.13}, {"member": "Mo(110)", "note": "It has 14.2 per nm². 8:8 cells of Mo:W, with their closest rows 0° apart and strains of up to 0.3%. From the bottom up, the repeat's layers of atoms around the O are 8 Mo / 8 Mo / 8 O / 8 W, with 2.2, 1.3 and 2.1 Å between their mean heights. One plane there is crossed by no bond of under 3.15 Å between the leads' atoms.", "r²SCAN": 1.79, "PBEsol": 1.78, "RPBE": 0.9}, {"member": "W(110)", "note": "It has 15.8 per nm². From the bottom up, the repeat's layers of atoms around the O are 8 W / 8 W / 8 O / 1 O / 8 W / 8 W, with 2.2, 1.3, 1.2, 0.9 and 2.2 Å between their mean heights. One plane there is crossed by no bond of under 3.16 Å between the leads' atoms.", "r²SCAN": 1.22, "PBEsol": 1.19, "RPBE": 0.32}], "agreement": {"margin": 0.05, "all methods": {"on_each_member's_sign": {"agree": 3, "disagree": 0}, "on_each_pair's_order": {"agree": 3, "disagree": 0}}, "PBEsol against r²SCAN": {"on_each_member's_sign": {"agree": 3, "disagree": 0}, "on_each_pair's_order": {"agree": 3, "disagree": 0}, "mean_difference": -0.06, "mean_absolute_difference_as_percent_of_the_mean_size": 4.6, "mean_absolute_difference_in_changes_between_members_as_percent_of_their_mean_size": 15.3}, "RPBE against r²SCAN": {"on_each_member's_sign": {"agree": 3, "disagree": 0}, "on_each_pair's_order": {"agree": 3, "disagree": 0}, "mean_difference": -0.867, "mean_absolute_difference_as_percent_of_the_mean_size": 65.8, "mean_absolute_difference_in_changes_between_members_as_percent_of_their_mean_size": 10.6}}}]}